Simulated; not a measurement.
{"property": "hyperfine couplings of a paramagnetic defect, as ESR and ENDOR would see them", "host": "orthorhombic Si₂N₂O", "formula": "Si2N2O", "defect": "N on a site of O next to O on a site of N", "symbol": "N_O–O_N", "charge": -1, "spin_S": "1/2", "method": "Every coupling is calculated by DFT, and not measured, in the plane-wave PAW program VASP 6.6.1 (a patched build), with the tensors as in Szász, Hornos, Marsman and Gali (Phys. Rev. B 88, 075202). Each is under its method's name: the screened hybrid HSE06; DD-PBE0, an unscreened hybrid with a share of 1/ε∞ = 0.311 of exact exchange (with ε∞ from r²SCAN in our DFT code); the meta-GGA r²SCAN; or the GGA PBEsol. With less exact exchange a trapped carrier tends to spread further. The cell has 160 sites, on r²SCAN's lattice from our DFT code, with the Γ point alone, a cutoff of 400 eV and the PAW files N, O and Si_GW. The starting structure and the spin came from an earlier search over sites, shapes and spins, in r²SCAN and HSE06 in our DFT code. HSE06 relaxed it at that spin, aiming at forces under 0.05 eV/Å. Each method was then made self-consistent at that one structure and spin, from HSE06's orbitals. The contact term includes VASP's perturbative term for the core's polarisation at N and O, which VASP finds with a GGA's potential in every method. It leaves out the frozen core's polarisation at Si. The calculation is scalar-relativistic, with no spin–orbit coupling, and so has no g shift and no orbital term. It has no vibrations either. Nuclear spins, moments and abundances are from EasySpin's table, after Stone (IAEA INDC(NDS)-0658 and 0650).", "lab_check": "For nuclei other than transition-metal guests' own, the method passed its check against 73 measured couplings of 45 centres: HSE06's median error in a coupling's size was 7%, with 65 within 30%. DD-PBE0's was 7%, r²SCAN's 10% and PBEsol's 19%. HSE06's median error in 16 measured quadrupole couplings' sizes was 8%, and 58 of 71 centres had the point group of their source's model. Signs weren't checked, and many of the measured values were read from abstracts or from others' tables. Another 8 measured centres have no finished calculation.", "known_error": "In tests in HSE06 on a few centres, the largest coupling of the atom with the most spin changed by up to 7% in a cell twice as large (5 centres, in SiC, AlN, Si₃N₄ and HfO₂), by up to 3% with a higher cutoff and finer grids (9 centres), and by under 1% when relaxed further (10). In the first two of those tests, weaker couplings changed by up to 11% and 6%. All of those were at the Γ point. For five more centres in smaller cells of InGaZnO₄, In₂O₃ and ZnO, three of them at a mean-value point, the higher cutoff and finer grids changed none by over 4%. In narrower gaps the spin reaches further, and the errors are larger: for Se⁺ in Si, in PBEsol, 512 sites on a mesh changed the nearest Si's coupling by about 20%, and a weaker one by over a factor of two. Each PAW file was tested on a few small radicals or free ions, against all-electron X2C in PySCF in the same functional, with the coupling's operator by our own code. Each isotope below has VASP's error in a for the worst test with s-like spin, and for the worst with pure p or d spin, whose a comes from polarisation alone, where there was such a test. Those errors are percentages of the all-electron HSE06 value, and a positive one lies on the side away from zero. With p or d spin, much of r²SCAN's and PBEsol's difference from HSE06 in a is this error in the core's treatment, so b and the atoms' spins compare the functionals more fairly. The field gradients weren't tested in that way. Quadrupole couplings of B, Zn, Ga, Ge and In may be somewhat off. Searching 61 defects again, with three times the random moves, found a lower state at 7 of their 183 stable charges (4%).", "definitions": "Couplings are for H = S·A·I, with the state's whole spin S, and include the sign of the isotope's magnetic moment. The isotropic part a is the contact term. The axial part b is half of the dipolar principal value of largest size, so an axial tensor has a + 2b along its axis and a − b across it. At g = 2, 28.0 MHz splits a line by 1 mT. Vzz is the electric field gradient's principal value of largest size, and η is |Vxx − Vyy|/|Vzz|. In the methods other than HSE06, b and Vzz are from the principal values whose axes lie nearest to HSE06's. An atom's spin is the net spin, in electrons, of all the space that is nearer to it than to any other atom, so a vacancy's is shared among its neighbours. The parts by angular momentum are those within its PAW sphere, which misses much of a diffuse orbital and can take in some of a neighbour's. Places are in Å from the defect's middle. They and the axes are in the Cartesian frame of the primitive cell below. A small v is a vacancy.", "notes": ["In the search this charge was never the lowest, at any Fermi level in the gap, so it would be seen only out of equilibrium, as after light or irradiation."], "structure_in_HSE06": {"in_words": "One O lies on a 3-fold site of N, with 2 Si at 1.62 to 1.67 Å. One N lies on a 2-fold site of O, with 2 Si at 1.61 to 1.62 Å. Those two atoms are 2.83 Å apart.", "atoms_as_element_x_y_z_spin": ["O 1.04 0.26 -0.92 0.00", "N -1.04 -0.26 0.92 0.00", "Si 0.49 0.17 0.65 0.00", "Si -2.57 0.18 0.66 0.00", "Si 1.84 -0.88 -1.74 0.00", "Si 0.12 2.70 -2.13 0.62"]}, "spin_on_all_atoms_by_element": {"HSE06": {"N": 0.21, "O": 0.13, "Si": 0.65}, "DD-PBE0": {"N": 0.21, "O": 0.13, "Si": 0.65}, "r²SCAN": {"N": 0.21, "O": 0.14, "Si": 0.65}, "PBEsol": {"N": 0.23, "O": 0.14, "Si": 0.63}}, "isotopes": {"¹⁷O": {"I": "5/2", "γ/2π_MHz/T": -5.774, "Q_barn": -0.0256, "natural_abundance_percent": 0.038, "tests_on_radicals": {"with s-like spin": {"all_electron_a_in_HSE06_MHz": -275, "VASP's_error_percent": {"HSE06": 3, "r²SCAN": 15, "PBEsol": 6}}, "with pure p spin": {"all_electron_a_in_HSE06_MHz": -58.8, "VASP's_error_percent": {"HSE06": 5, "r²SCAN": 69, "PBEsol": 19}}, "VASP's_error_in_b_in_HSE06_percent": 2}}, "¹⁴N": {"I": "1", "γ/2π_MHz/T": 3.078, "Q_barn": 0.02044, "natural_abundance_percent": 99.632, "tests_on_radicals": {"with s-like spin": {"all_electron_a_in_HSE06_MHz": 127, "VASP's_error_percent": {"HSE06": 2, "r²SCAN": 13, "PBEsol": 5}}, "with pure p spin": {"all_electron_a_in_HSE06_MHz": 26.2, "VASP's_error_percent": {"HSE06": 6, "r²SCAN": 67, "PBEsol": 22}}, "VASP's_error_in_b_in_HSE06_percent": 3}}, "²⁹Si": {"I": "1/2", "γ/2π_MHz/T": -8.465, "natural_abundance_percent": 4.6832, "tests_on_radicals": {"with s-like spin": {"all_electron_a_in_HSE06_MHz": -416, "VASP's_error_percent": {"HSE06": 1, "r²SCAN": -5, "PBEsol": 2}}, "with pure p spin": {"all_electron_a_in_HSE06_MHz": -145, "VASP's_error_percent": {"HSE06": 3, "r²SCAN": -15, "PBEsol": 8}}, "VASP's_error_in_b_in_HSE06_percent": -1}}}, "about_the_shells": "No symmetry was imposed on the runs. The approximate point group has those of the crystal's operations that keep the nearby atoms within 0.07 Å (0.2 Å in a flexible network, if its bonds match), and the main spins and their couplings within 15%, in HSE06 or on a mesh if one was run. Spins and tensors are averaged over it, since the supercell and its k-point often have less symmetry than the defect. Where they split like nuclei by more than that, the group found is too low. A shell is the nuclei of one element that lie about as far from the defect's middle and whose principal values match within about 5% of the largest, by symmetry or by chance. Its values are their mean, and its place, neighbours and axis are those of one of them. Only the defect's own atoms, those with the most spin and the most strongly coupled are given, and none that lies nearly as close to the defect's image in the next cell. The values are for one frozen structure, whose spin can be gathered on fewer atoms than ESR finds. A real centre that hops or tunnels between like distortions shows their average, and one on another of the host's sites may differ.", "approximate_point_group": "C1", "shells": [{"nucleus": "¹⁷O", "count": 1, "role": "the defect's own", "place_Å": "1.04 0.26 -0.92", "from_the_nearest_atom_with_the_most_spin_Å": 2.87, "neighbours": "2 Si at 1.62 to 1.67 Å", "spin_on_each_atom": {"HSE06": 0.0, "DD-PBE0": 0.0, "r²SCAN": 0.0, "PBEsol": 0.0}, "isotropic_a_MHz": {"HSE06": 0.25, "DD-PBE0": 0.3, "r²SCAN": 0.19, "PBEsol": 0.06}, "core's_part_of_a_in_HSE06_MHz": -0.03, "axial_b_MHz": {"HSE06": -0.16, "DD-PBE0": -0.16, "r²SCAN": -0.15, "PBEsol": -0.15}, "principal_values_in_HSE06_MHz": [0.41, 0.41, -0.07], "axis_of_b_in_HSE06": "-0.35 0.86 -0.38", "quadrupole_coupling_eQVzz/h_MHz": {"HSE06": -5.02, "DD-PBE0": -5.05, "r²SCAN": -4.84, "PBEsol": -4.75}, "η_in_HSE06": 0.47}, {"nucleus": "¹⁴N", "count": 1, "role": "the defect's own", "place_Å": "-1.04 -0.26 0.92", "from_the_nearest_atom_with_the_most_spin_Å": 4.41, "neighbours": "2 Si at 1.61 to 1.62 Å", "spin_on_each_atom": {"HSE06": 0.002, "DD-PBE0": 0.002, "r²SCAN": 0.002, "PBEsol": 0.003}, "spin_in_its_sphere_in_HSE06": {"p": 0.001}, "isotropic_a_MHz": {"HSE06": 0.04, "DD-PBE0": 0.04, "r²SCAN": 0.08, "PBEsol": 0.03}, "core's_part_of_a_in_HSE06_MHz": -0.09, "axial_b_MHz": {"HSE06": 0.14, "DD-PBE0": 0.13, "r²SCAN": 0.16, "PBEsol": 0.16}, "principal_values_in_HSE06_MHz": [0.31, -0.1, -0.09], "axis_of_b_in_HSE06": "0.10 0.74 -0.66", "quadrupole_coupling_eQVzz/h_MHz": {"HSE06": 0.95, "DD-PBE0": 0.97, "r²SCAN": 0.84, "PBEsol": 0.82}, "η_in_HSE06": 0.59}, {"nucleus": "²⁹Si", "count": 1, "role": "the one with the most spin in HSE06", "place_Å": "0.12 2.70 -2.13", "neighbours": "1 O at 1.61 Å and 2 N at 1.75 Å", "spin_on_each_atom": {"HSE06": 0.623, "DD-PBE0": 0.627, "r²SCAN": 0.62, "PBEsol": 0.591}, "spin_in_its_sphere_in_HSE06": {"s": 0.103, "p": 0.168, "d": 0.019}, "isotropic_a_MHz": {"HSE06": -955, "DD-PBE0": -962, "r²SCAN": -971, "PBEsol": -917}, "axial_b_MHz": {"HSE06": -60.0, "DD-PBE0": -60.7, "r²SCAN": -59.0, "PBEsol": -55.3}, "principal_values_in_HSE06_MHz": [-1075, -896, -895], "axis_of_b_in_HSE06": "-0.38 0.84 -0.39"}, {"nucleus": "¹⁷O", "count": 1, "place_Å": "-1.09 1.93 -1.40", "from_the_nearest_atom_with_the_most_spin_Å": 1.61, "neighbours": "2 Si at 1.61 to 1.63 Å", "spin_on_each_atom": {"HSE06": 0.087, "DD-PBE0": 0.086, "r²SCAN": 0.089, "PBEsol": 0.09}, "spin_in_its_sphere_in_HSE06": {"s": 0.004, "p": 0.064}, "isotropic_a_MHz": {"HSE06": -36.1, "DD-PBE0": -37.0, "r²SCAN": -40.1, "PBEsol": -32.6}, "core's_part_of_a_in_HSE06_MHz": 11.4, "axial_b_MHz": {"HSE06": -14.6, "DD-PBE0": -14.7, "r²SCAN": -15.2, "PBEsol": -14.4}, "principal_values_in_HSE06_MHz": [-65.4, -22.0, -20.8], "axis_of_b_in_HSE06": "0.09 0.86 -0.49", "quadrupole_coupling_eQVzz/h_MHz": {"HSE06": -4.55, "DD-PBE0": -4.59, "r²SCAN": -4.31, "PBEsol": -4.28}, "η_in_HSE06": 0.46}, {"nucleus": "¹⁴N", "count": 1, "place_Å": "1.40 3.22 -1.06", "from_the_nearest_atom_with_the_most_spin_Å": 1.75, "neighbours": "3 Si at 1.72 to 1.75 Å", "spin_on_each_atom": {"HSE06": 0.064, "DD-PBE0": 0.064, "r²SCAN": 0.063, "PBEsol": 0.064}, "spin_in_its_sphere_in_HSE06": {"s": 0.008, "p": 0.037}, "isotropic_a_MHz": {"HSE06": 24.8, "DD-PBE0": 24.8, "r²SCAN": 26.6, "PBEsol": 25.0}, "core's_part_of_a_in_HSE06_MHz": -2.56, "axial_b_MHz": {"HSE06": 3.19, "DD-PBE0": 3.2, "r²SCAN": 3.22, "PBEsol": 3.06}, "principal_values_in_HSE06_MHz": [31.2, 21.7, 21.5], "axis_of_b_in_HSE06": "0.91 -0.21 0.36", "quadrupole_coupling_eQVzz/h_MHz": {"HSE06": -2.14, "DD-PBE0": -2.16, "r²SCAN": -2.06, "PBEsol": -2.0}, "η_in_HSE06": 0.32}, {"nucleus": "¹⁴N", "count": 1, "place_Å": "0.84 1.86 -3.49", "from_the_nearest_atom_with_the_most_spin_Å": 1.75, "neighbours": "3 Si at 1.72 to 1.75 Å", "spin_on_each_atom": {"HSE06": 0.059, "DD-PBE0": 0.059, "r²SCAN": 0.059, "PBEsol": 0.06}, "spin_in_its_sphere_in_HSE06": {"s": 0.008, "p": 0.033}, "isotropic_a_MHz": {"HSE06": 24.5, "DD-PBE0": 24.5, "r²SCAN": 26.2, "PBEsol": 24.6}, "core's_part_of_a_in_HSE06_MHz": -2.2, "axial_b_MHz": {"HSE06": 2.81, "DD-PBE0": 2.83, "r²SCAN": 2.86, "PBEsol": 2.69}, "principal_values_in_HSE06_MHz": [30.1, 21.8, 21.7], "axis_of_b_in_HSE06": "0.74 -0.61 -0.28", "quadrupole_coupling_eQVzz/h_MHz": {"HSE06": -2.15, "DD-PBE0": -2.17, "r²SCAN": -2.06, "PBEsol": -2.0}, "η_in_HSE06": 0.2}, {"nucleus": "¹⁴N", "count": 1, "place_Å": "1.53 4.55 -3.48", "from_the_nearest_atom_with_the_most_spin_Å": 2.69, "neighbours": "3 Si at 1.73 to 1.74 Å", "spin_on_each_atom": {"HSE06": 0.057, "DD-PBE0": 0.057, "r²SCAN": 0.057, "PBEsol": 0.06}, "spin_in_its_sphere_in_HSE06": {"s": 0.003, "p": 0.028}, "isotropic_a_MHz": {"HSE06": 8.63, "DD-PBE0": 8.76, "r²SCAN": 10.2, "PBEsol": 8.34}, "core's_part_of_a_in_HSE06_MHz": -2.22, "axial_b_MHz": {"HSE06": 2.52, "DD-PBE0": 2.52, "r²SCAN": 2.62, "PBEsol": 2.47}, "principal_values_in_HSE06_MHz": [13.7, 6.13, 6.11], "axis_of_b_in_HSE06": "0.79 0.43 -0.43", "quadrupole_coupling_eQVzz/h_MHz": {"HSE06": -2.02, "DD-PBE0": -2.05, "r²SCAN": -1.94, "PBEsol": -1.85}, "η_in_HSE06": 0.05}, {"nucleus": "¹⁷O", "count": 1, "place_Å": "-1.02 5.45 -3.98", "from_the_nearest_atom_with_the_most_spin_Å": 3.5, "neighbours": "2 Si at 1.62 Å", "spin_on_each_atom": {"HSE06": 0.036, "DD-PBE0": 0.037, "r²SCAN": 0.037, "PBEsol": 0.038}, "spin_in_its_sphere_in_HSE06": {"s": 0.001, "p": 0.005}, "isotropic_a_MHz": {"HSE06": -7.35, "DD-PBE0": -7.38, "r²SCAN": -9.51, "PBEsol": -7.7}, "core's_part_of_a_in_HSE06_MHz": 0.81, "axial_b_MHz": {"HSE06": -1.42, "DD-PBE0": -1.44, "r²SCAN": -1.65, "PBEsol": -1.31}, "principal_values_in_HSE06_MHz": [-10.2, -5.95, -5.91], "axis_of_b_in_HSE06": "-0.06 0.77 -0.64", "quadrupole_coupling_eQVzz/h_MHz": {"HSE06": -5.47, "DD-PBE0": -5.5, "r²SCAN": -5.22, "PBEsol": -5.14}, "η_in_HSE06": 0.06}], "agreement_between_methods": {"about": "Each is against HSE06. The overlap is 1 − Σ|s − s′|/Σ(|s| + |s′|) over all atoms, and is 1 where their spins are the same. The counts and the mean are over the shells above that have a principal value of 5 MHz or more in HSE06, and the mean is of the changes' sizes, in the principal value whose axis lies nearest to that of HSE06's largest.", "DD-PBE0": {"overlap_of_the_atoms'_spins": 1.0, "shells_with_the_same_sign_of_a": "6 of 6", "same_strongest_shell": true, "mean_change_in_the_largest_principal_value_percent": 1}, "r²SCAN": {"overlap_of_the_atoms'_spins": 0.99, "shells_with_the_same_sign_of_a": "6 of 6", "same_strongest_shell": true, "mean_change_in_the_largest_principal_value_percent": 10}, "PBEsol": {"overlap_of_the_atoms'_spins": 0.97, "shells_with_the_same_sign_of_a": "6 of 6", "same_strongest_shell": true, "mean_change_in_the_largest_principal_value_percent": 3}}, "host_crystal": {"space_group": "Cmc2_1", "primitive_cell_Å": ["0.0000 0.0000 4.8559", "4.4423 2.7505 0.0000", "-4.4423 2.7505 0.0000"], "supercell_matrix": [[-2, 2, 1], [-2, -2, -1], [0, -2, 1]], "nearest_image_Å": 13.5}, "run_times": ["a rough start in PBEsol or PBEsol+U, an HSE06 relaxation, and the couplings in HSE06 and then in the three other methods, in VASP (160 atoms): 4,164 s on 16 vCPUs (Intel Xeon)."]}